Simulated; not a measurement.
{"formula": "MgIr2Sn", "space_group": "Fm-3m", "property": "relaxed structure and formation energy", "method": {"name": "r²SCAN", "program": "our DFT code", "known_error": "On alloys and other crystals with few anions or none in our tests, it missed measured formation enthalpies by 0.05 eV per atom and volumes by 1.5% on average. Its competing phases and elements may have used any of our builds. Put on one zero, their energies agreed within 0.13 meV per atom in nine of ten, but about one magnetic run in fifty ended in another state."}, "notes": ["A learned potential took the relaxation's first steps, and DFT finished it. No distortion of lower symmetry was looked for, except any that an order of spins or orbitals brings, so the crystal may be unstable against one.", "The hull is built from a list of measured and predicted phases of these elements, in the same method. Most of those were relaxed by a learned potential and then loosely by DFT, which in a few left the potential's cell as it was.", "In our tests the cohesive energies of 22 transition metals missed by 0.4 eV per atom on average, and a compound carries its elements' errors in proportion.", "The states at the Fermi level are averaged over about 0.1 eV.", "The formation energy is relative to hcp Mg, fcc Ir and grey Sn.", "Our list of phases has no other structure of this formula, so none was compared.", "The relaxed crystal is itself among the listed phases, one from the Materials Project.", "r²SCAN puts grey tin, the reference for Sn, about 0.1 eV per atom too far below white tin, the metal (against the real difference in Mehl et al., arXiv:2010.07168). So a metal's formation energy can be about 0.1 eV too high for each Sn atom, as our fit to measured intermetallics also finds, with a wide scatter. That changes its energy above the hull only where elemental Sn is a competing phase."], "values": {"formation_energy_eV_per_atom": -0.365, "energy_above_hull_meV_per_atom": 18, "cohesive_energy_eV_per_atom": 5.17, "band_gap_eV": 0.0, "states_at_fermi_level_per_eV_per_atom": 0.41, "unenhanced_sommerfeld_coefficient_mJ_per_K2_per_mol_of_atoms": 0.97, "density_g_per_cm3": 13.96, "volume_Å3_per_atom": 15.69, "magnetic_order": "none", "formation_energy_with_spin_orbit_eV_per_atom": -0.336, "band_gap_with_spin_orbit_eV": 0.0, "states_at_fermi_level_with_spin_orbit_per_eV_per_atom": null, "dimensions_of_bonding": 3, "is_polar": false, "nearest_neighbours_Å": {"Ir–Sn": 2.73, "Mg–Ir": 2.73}, "neighbours": {"Mg": "8 Ir at 2.73 Å and 6 Sn at 3.15 Å", "Ir": "4 Sn at 2.73 Å, 4 Mg at 2.73 Å and 6 Ir at 3.15 Å", "Sn": "8 Ir at 2.73 Å and 6 Mg at 3.15 Å"}, "lowest_mixture_of_other_formulas": [{"formula": "Mg2Ir3Sn", "space_group": "P-3m1", "share_of_atoms": 0.75, "formation_energy_eV_per_atom": -0.427, "structure_is_by_analogy": true}, {"formula": "IrSn", "space_group": "P6_3/mmc", "share_of_atoms": 0.25, "formation_energy_eV_per_atom": -0.253, "structure_is_from": "the Materials Project"}], "energy_above_that_mixture_meV_per_atom": 18}, "structure": {"cell": {"a": 6.308}, "sites": [["Mg", "4a", 0, 0, 0], ["Ir", "8c", 0.25, 0.25, 0.25], ["Sn", "4b", 0.5, 0.5, 0.5]], "relaxed_in": "r²SCAN", "before_relaxation": {"source": "a calculated one from the Open Quantum Materials Database", "space_group": "Fm-3m", "cell": {"a": 6.363}, "sites": [["Mg", "4a", 0, 0, 0], ["Ir", "8c", 0.25, 0.25, 0.25], ["Sn", "4b", 0.5, 0.5, 0.5]]}}, "notes_on_the_results": {"notes": ["The values with spin–orbit coupling rest on a further run, with no atom moved. All the others leave it out. In our tests on six compounds, our DFT code and VASP differed by 0.01 eV per atom on average in the coupling's effect on the formation energy. The states vary steeply with energy near the Fermi level, so their average can be far from the density at that level itself.", "No lower state came from starting with parallel spins."]}, "run_times": {"relaxation_and_ground_state": ["The learned potential PET-MAD, first guess at the structure, which DFT may not use (4 atoms): 18 s on 4 vCPUs (AMD EPYC).", "Our DFT code, r²SCAN single point, 4 runs (4 atoms): from 4 s (8×8×8 k-mesh, light settings) to 6 s (8×8×8 k-mesh, spin-polarised, light settings) on 4 vCPUs (AMD EPYC), summing to 20 s.", "Our DFT code, r²SCAN relaxation, 2 runs (4 atoms, 4 steps): 7 s (9×9×9 k-mesh) and 13 s (15×15×15 k-mesh) on 4 vCPUs (AMD EPYC).", "Our DFT code, r²SCAN single point with band energies (4 atoms, 9×9×9 k-mesh, bands at 132 k-points): 8 s on 4 vCPUs (AMD EPYC).", "Our DFT code, r²SCAN single point with density of states (4 atoms, 13×13×13 k-mesh): 8 s on 4 vCPUs (AMD EPYC).", "Our DFT code, r²SCAN+SOC single point with density of states (4 atoms, 13×13×13 k-mesh): 11 s on 16 vCPUs (AMD EPYC).", "Together these used 7.9 vCPU-minutes."]}}